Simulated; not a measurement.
{"property": "energy of a planar fault", "host": "Os", "host_structure": "hcp", "fault": "I1 stacking fault on (0 0 0 1)", "condition": "+3% of normal strain", "series": ["The I1 stacking fault on (0 0 0 1) in hcp Os, by normal strain"], "definition": "The energy is the excess over the perfect crystal, for each unit of the fault's area. The strain lies along the normal, with the plane's lattice held. Every functional's energy is at r²SCAN's constant normal stress, and counts the work done against that, which is most of the strain's effect, so their agreement on it says little.", "method": "r²SCAN, with plane waves and PAW, in a periodic cell of 11 atoms with no vacuum, and one fault in its 25 Å. The stacking defines the structure, so none was searched for. The atoms and the cell relaxed along the normal, keeping the threefold symmetry. The plane waves faded out smoothly about a cutoff of 540 eV, with Gaussian smearing of 0.2 eV, and energies are taken to zero width. It was relaxed on 22×22×3 (generalised) k-points, and its energy is on 41×41×5 (generalised). The DFT code's search for lower electronic states ran on each final structure, and included magnetic ones. PBEsol, RPBE and LDA repeated it as single points on r²SCAN's structures, at 330, 330 and 330 eV. The structures were scaled by 0.997 for PBEsol, 1.010 for RPBE and 0.992 for LDA, which brings the pure host to that functional's own volume. There is no spin–orbit coupling, and no vibration or temperature. Neighbours are listed out to 3.26 Å, or to 1.22 times the nearest one's distance if that is more.", "known_errors": "Against measured intrinsic faults in eight fcc metals, three of them from compilations, the median error was 7% (11 mJ/m²) in r²SCAN, 9% in PBEsol and 21% in RPBE. Other stackings weren't checked, nor any hcp metal but Co. Cells half as long again moved 14 faults' energies by 1.2 mJ/m² (0.5%) on average, and at most by 9 (2.5%). A metal's expansion is an estimate, corrected by the finer mesh's stress and a guessed stiffness, and can differ by 0.05 Å from its relaxed structure's. The effect of strain or of carriers hasn't been checked against measurements.", "fault_energy_mJ_per_m2": {"r2SCAN": 329, "PBEsol": 318, "RPBE": 282, "LDA": 327}, "agreement": "The methods agree on the sign. They span 47, or 15% of their mean size.", "at_the_fault_r2SCAN": {"energy_for_each_cell_of_the_plane_meV": 133.4, "area_of_that_cell_ang2": 6.49, "on_the_coarser_mesh_mJ_per_m2": 334, "expansion_along_the_normal_ang": 0.04, "layers_by_cubic_or_hexagonal_stacking": "hhhhhchhhhh", "nearest_inequivalent_atoms": [{"element": "Os", "height_ang": -4.46, "stacking": "hexagonal", "neighbours_ang": "3 Os at 2.704, 3 Os at 2.731, 6 Os at 2.738", "bader_charge_e": 0.01}, {"element": "Os", "height_ang": -2.27, "stacking": "hexagonal", "neighbours_ang": "3 Os at 2.704, 6 Os at 2.738, 3 Os at 2.763", "bader_charge_e": 0.0}, {"element": "Os", "height_ang": 0.0, "stacking": "cubic", "neighbours_ang": "6 Os at 2.738, 6 Os at 2.763", "bader_charge_e": -0.01}]}, "perfect_crystal_r2SCAN": {"space_group": "P6_3/mmc (194)", "unstrained_cell_to_which_the_indices_refer": {"a_ang": 2.738, "b_ang": 2.738, "c_ang": 4.318, "alpha": 90.0, "beta": 90.0, "gamma": 120.0}, "bulk_modulus_at_fixed_shape_and_sites_GPa": 427, "stress_xx_yy_zz_GPa_tension_positive": [6.1, 6.1, 23.5], "atoms": [{"element": "Os", "neighbours_ang": "6 Os at 2.728, 6 Os at 2.738", "bader_charge_e": 0.0}]}, "structure_r2SCAN": {"space_group": "R-3m (166)", "cell_ang": [[2.738, 0.0, 0.0], [1.369, 2.371, 0.0], [-1.369, 0.79, 24.502]], "atoms_ang": ["Os 0.000 0.000 -0.022", "Os 1.369 0.790 2.196", "Os 1.369 2.371 4.431", "Os 1.369 0.790 6.658", "Os 1.369 2.371 8.852", "Os 1.369 0.790 11.118", "Os 0.000 1.581 13.384", "Os 1.369 0.790 15.578", "Os 0.000 1.581 17.805", "Os 1.369 0.790 20.039", "Os 0.000 1.581 22.257"]}, "run_times": ["r²SCAN relaxation of the perfect crystal, in the DFT code (2 atoms): 24 s on 8 vCPUs (AMD EPYC).", "r²SCAN relaxation of a fault, with single points of it and of the perfect crystal, in the DFT code (11 atoms): 783 s on 16 vCPUs (AMD EPYC 9755).", "PBEsol search for the perfect crystal's volume, in the DFT code (2 atoms): 12 s on 8 vCPUs (AMD EPYC).", "PBEsol single points on r²SCAN's structures, in the DFT code (11 atoms): 101 s on 16 vCPUs (AMD EPYC).", "RPBE search for the perfect crystal's volume, in the DFT code (2 atoms): 15 s on 8 vCPUs (AMD EPYC).", "RPBE single points on r²SCAN's structures, in the DFT code (11 atoms): 303 s on 16 vCPUs (Intel Xeon).", "LDA search for the perfect crystal's volume, in the DFT code (2 atoms): 12 s on 8 vCPUs (AMD EPYC).", "LDA single points on r²SCAN's structures, in the DFT code (11 atoms): 73 s on 16 vCPUs (AMD EPYC)."]}